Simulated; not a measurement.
{"formula": "TiB2", "space_group": "P6/mmm", "property": "relaxed structure and ground state", "method": {"name": "optB86b-vdW", "program": "VASP 6.6.1", "in_general": "The crystal is relaxed with density functional theory in VASP, a plane-wave PAW code, using optB86b-vdW, a nonlocal van der Waals functional, with spin. DFT starts from a learned potential's guess (PET-MAD or PET-OMat) where that lies near the starting structure, and from the starting structure too where the guess goes far. A few collinear magnetic orders are tried wherever a moment survives, and the relaxation keeps the starting symmetry unless such an order lowers it. All this is at 0 K, for perfectly ordered crystals, without zero-point energy, spin–orbit coupling or a Hubbard U. VASP gives the energies, forces and stresses, and our own optimiser moves the atoms and the cell, with the stress corrected for the finite cutoff."}, "values": {"volume_Å3_per_atom": 8.5, "density_g_per_cm3": 4.52, "formation_energy_eV_per_atom": -1.096, "band_gap_eV": 0.0, "magnetic_order": "none"}, "structure": {"cell": {"a": 3.027, "c": 3.215}, "sites": [["Ti", "1a", 0, 0, 0], ["B", "2d", "1/3", "2/3", 0.5]], "relaxed_in": "optB86b-vdW", "starting_structure": "a measured one from the Crystallography Open Database", "before_relaxation": {"space_group": "P6/mmm", "cell": {"a": 3.029, "c": 3.228}, "sites": [["Ti", "1a", 0, 0, 0], ["B", "2d", "1/3", "2/3", 0.5]]}}, "measured": ["Measured at an unlisted temperature: a = 3.029 Å and c = 3.228 Å (Möhr et al., Zeitschrift für anorganische und allgemeine Chemie, 1996; COD 2002799). The relaxed volume is 0.5% smaller."], "notes_on_the_results": {"notes": ["Relaxed TiB₂: space group P6/mmm, 3 atoms in the primitive cell, 8.50 Å³ per atom, 4.52 g/cm³", "Neighbours: Ti has 12 B at 2.37 Å and 8 Ti (6 at 3.03 and 2 at 3.21 Å). B has 3 B at 1.75 Å and 6 Ti at 2.37 Å.", "Formation energy: −1.096 eV per atom, from ω-Ti (space group P6/mmm; optB86b-vdW puts this form 11 meV per atom lower than hcp Ti) and α-rhombohedral B (space group R-3m).", "Magnetism: no moments. No lower state came from starting with parallel spins.", "Band gap (optB86b-vdW): none, so it is a metal. Its electrons could fill whole bands, but these overlap the next by at least 0.73 eV. The density of states at the Fermi level, averaged over about 0.1 eV, is 0.13 per eV per atom."]}, "run_times": {"this_calculation": ["VASP, optB86b-vdW single point, 3 runs (3 atoms, light settings): from 14 s (1,210 k-points) to 21 s (6×6×6 k-mesh, spin-polarised) on 16 vCPUs, summing to 55 s.", "The learned potential PET-OMat, finite-difference Hessian to precondition DFT's relaxation, 2 runs (3 atoms): 12 s each on 4 vCPUs (Intel Xeon).", "VASP, optB86b-vdW relaxation, 2 runs (3 atoms, 3 steps): 38 s (900 k-points) and 68 s (5,100 k-points) on 16 vCPUs (AMD EPYC).", "VASP, optB86b-vdW single point with band energies (3 atoms, 2,028 k-points, bands at 317 k-points): 32 s on 16 vCPUs (Intel Xeon).", "Together these used 53 vCPU-minutes."]}}